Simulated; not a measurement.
{"formula": "Ir3PdSi4", "space_group": "Pm", "property": "relaxed structure and formation energy", "method": {"name": "r²SCAN", "program": "our DFT code", "known_error": "On alloys and other crystals with few anions or none in our tests, it missed measured formation enthalpies by 0.05 eV per atom and volumes by 1.5% on average. Its competing phases and elements may have used any of our builds. Put on one zero, their energies agreed within 0.13 meV per atom in nine of ten, but about one magnetic run in fifty ended in another state."}, "notes": ["A learned potential took the relaxation's first steps, and DFT finished it. No distortion of lower symmetry was looked for, except any that an order of spins or orbitals brings, so the crystal may be unstable against one.", "The values with spin–orbit coupling rest on a further run, with no atom moved. All the others leave it out. In our tests on six compounds, our DFT code and VASP differed by 0.01 eV per atom on average in the coupling's effect on the formation energy.", "The hull is built from a list of measured and predicted phases of these elements, in the same method. Most of those were relaxed by a learned potential and then loosely by DFT, which in a few left the potential's cell as it was.", "In our tests the cohesive energies of 22 transition metals missed by 0.4 eV per atom on average, and a compound carries its elements' errors in proportion.", "The states at the Fermi level are averaged over about 0.1 eV.", "A label such as Ir1 counts that element's sites, in the structure's order.", "The formation energy is relative to fcc Ir, fcc Pd (ferromagnetic in r²SCAN, unlike the real metal; the moments lower that metal by about 10 meV per Pd atom) and diamond Si.", "Our list of phases has no other structure of this formula, so none was compared."], "values": {"formation_energy_eV_per_atom": -0.717, "energy_above_hull_meV_per_atom": 0, "cohesive_energy_eV_per_atom": 6.24, "band_gap_eV": 0.0, "states_at_fermi_level_per_eV_per_atom": 0.19, "unenhanced_sommerfeld_coefficient_mJ_per_K2_per_mol_of_atoms": 0.46, "density_g_per_cm3": 11.49, "volume_Å3_per_atom": 14.37, "magnetic_order": "none", "formation_energy_with_spin_orbit_eV_per_atom": -0.698, "band_gap_with_spin_orbit_eV": 0.0, "states_at_fermi_level_with_spin_orbit_per_eV_per_atom": 0.2, "dimensions_of_bonding": 3, "is_polar": true, "nearest_neighbours_Å": {"Ir–Si": 2.39, "Pd–Si": 2.43}, "neighbours": {"Ir1 and Ir3": "6 Si at 2.40 to 2.61 Å, 2 Ir at 2.80 to 3.02 Å and 2 Pd at 2.80 to 3.03 Å", "Ir2": "6 Si (3 at 2.39, 1 at 2.44 and 2 at 2.54 Å) and 4 Ir (2 at 2.80 and 2 at 3.02 Å)", "Pd": "6 Si at 2.43 to 2.63 Å and 4 Ir (1 at 2.80, 1 at 2.81 and 2 at 3.03 Å)", "Si1": "4 Ir (1 at 2.39, 1 at 2.46 and 2 at 2.54 Å), 2 Pd at 2.46 Å and 2 Si at 2.82 Å", "Si2": "4 Ir (2 at 2.40, 1 at 2.44 and 1 at 2.46 Å), 2 Pd at 2.63 Å and 2 Si at 2.69 Å", "Si3": "5 Ir (2 at 2.39, 1 at 2.49 and 2 at 2.61 Å), 1 Pd at 2.43 Å and 2 Si at 2.69 Å", "Si4": "5 Ir (2 at 2.40, 1 at 2.43 and 2 at 2.54 Å), 1 Pd at 2.53 Å and 2 Si at 2.82 Å"}, "shortest_distances_of_other_pairs_Å": {"Pd–Pd": 3.4}, "lowest_mixture_of_other_formulas": [{"formula": "Ir4Si5", "space_group": "P2_1/m", "share_of_atoms": 0.562, "formation_energy_eV_per_atom": -0.716, "structure_is_from": "the Materials Project"}, {"formula": "IrSi", "space_group": "Pnma", "share_of_atoms": 0.25, "formation_energy_eV_per_atom": -0.731, "structure_is_from": "the Materials Project"}, {"formula": "Pd2Si", "space_group": "P-62m", "share_of_atoms": 0.188, "formation_energy_eV_per_atom": -0.683, "structure_is_from": "the Materials Project"}], "energy_above_that_mixture_meV_per_atom": -4}, "structure": {"cell": {"a": 5.488, "b": 3.397, "c": 6.167, "beta": 90.53}, "sites": [["Ir", "1a", 0, 0, 0], ["Ir", "1a", 0.5007, 0, 0.0904], ["Ir", "1b", 0.5028, 0.5, 0.4957], ["Pd", "1b", 0.0029, 0.5, 0.5939], ["Si", "1a", 0.1916, 0, 0.3617], ["Si", "1a", 0.6711, 0, 0.7271], ["Si", "1b", 0.326, 0.5, 0.8661], ["Si", "1b", 0.8141, 0.5, 0.2172]], "relaxed_in": "r²SCAN", "before_relaxation": {"source": "a guess, made by putting other elements into another crystal's structure, and relaxing or resizing it with learned potentials", "space_group": "Pm", "cell": {"a": 5.469, "b": 3.437, "c": 6.147, "beta": 90.59}, "sites": [["Ir", "1a", 0, 0, 0], ["Ir", "1a", 0.5002, 0, 0.0873], ["Ir", "1b", 0.5023, 0.5, 0.4907], ["Pd", "1b", 0.0023, 0.5, 0.5926], ["Si", "1a", 0.1965, 0, 0.3624], ["Si", "1a", 0.672, 0, 0.7226], ["Si", "1b", 0.3262, 0.5, 0.8649], ["Si", "1b", 0.8107, 0.5, 0.2109]]}}, "notes_on_the_results": {"notes": ["The relaxed crystal is itself among the listed phases, one built by analogy with a form of Ir₃PdGe₄.", "No lower state came from starting with parallel spins."]}, "run_times": {"relaxation_and_ground_state": ["The learned potential PET-MAD, first guess at the structure, which DFT may not use (8 atoms): 9 s on 4 vCPUs (AMD EPYC).", "Our DFT code, r²SCAN single point, 4 runs (8 atoms): from 12 s (280 k-points, light settings) to 31 s (280 k-points, spin-polarised, light settings) on 4 vCPUs (AMD EPYC), summing to 81 s.", "Our DFT code, r²SCAN single point (8 atoms, 770 k-points): 13 s on 16 vCPUs (AMD EPYC).", "Our DFT code, r²SCAN relaxation (8 atoms, 320 k-points, 6 steps): 14 s on 16 vCPUs (AMD EPYC).", "Our DFT code, r²SCAN single point with band energies (8 atoms, 400 k-points, bands at 516 k-points): 17 s on 16 vCPUs (AMD EPYC).", "Our DFT code, r²SCAN single point with density of states (8 atoms, 180 k-points, 1,440-point k-mesh for the density of states): 9 s on 16 vCPUs (AMD EPYC).", "Our DFT code, r²SCAN+SOC single point with density of states (8 atoms, 180 k-points, 1,440-point k-mesh for the density of states): 46 s on 16 vCPUs (AMD EPYC).", "Together these used 32 vCPU-minutes."]}}